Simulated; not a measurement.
{"formula": "Np2OCl8", "space_group": "Immm", "property": "refractive index and optical absorption", "method": {"name": "r²SCAN+rVV10 by independent particles, moved to HSE06's gap, without excitons, local fields, phonons or spin–orbit coupling", "program": "dft", "known_error": "We have no test on magnets, and in our tests on 54 other crystals with direct gaps over 1.2 eV, it missed the refractive index measured below the gap by 3% on average."}, "notes": ["Spin–orbit coupling, which is left out, splits a partly filled f shell, and may change the gap and this spectrum markedly.", "The onsets share the error of HSE06's gap. We have no test on such magnets, and in our tests on four magnetic dioxides of actinides HSE06 missed the measured gap by 0.3 eV on average.", "The remaining notes are on the crystal's structure and ground state.", "A partly filled 5f shell has several states in r²SCAN, and a calculation can end in one that is up to 0.1 eV per atom above the lowest, with another gap and another ranking of the magnetic orders.", "The ground state's moments on neptunium are the spins alone, without the orbital moments that spin–orbit coupling brings. The real moments on neptunium, and their order, may be quite different, or they may vanish.", "r²SCAN puts the filled 5f levels of neptunium too high and the empty ones too low, so the real gap may be much wider than r²SCAN's, as it was by 1.5 to 2 eV in our tests of three dioxides.", "With spin–orbit coupling a gap in r²SCAN+rVV10 is usually too narrow, so it needn't be nearer the real one than the gap without.", "r²SCAN+rVV10 can choose the wrong magnetic order, or give one to a crystal that really has none."], "caution": "Some of these results are doubtful; see the notes after them.", "structure": {"cell": {"a": 5.364, "b": 9.928, "c": 13.045}, "sites": [["Np", "4i", 0, 0, 0.1553], ["O", "2a", 0, 0, 0], ["Cl", "4i", 0, 0, 0.3439], ["Cl", "4j", 0.5, 0, 0.1443], ["Cl", "8l", 0, 0.2481, 0.1488]], "relaxed_in": "r²SCAN+rVV10", "starting_structure": "a calculated one from the Alexandria database"}, "values": {"refractive_index_at_long_wavelengths": 1.85, "electronic_permittivity": 3.43, "refractive_index_at_589_nm": 1.92, "refractive_index_at_589_nm_by_polarisation": {"along a": 1.8, "along b": 2.02, "along c": 1.94}, "birefringence_at_long_wavelengths": 0.191, "birefringence_at_589_nm": 0.222, "abbe_number": 15, "onset_of_direct_absorption_at_1_per_μm_eV": 3.13, "onset_above_band_gap_eV": 0.33, "onset_of_direct_absorption_at_10_per_μm_eV": 3.96, "direct_absorption_at_589_nm_per_μm": 0, "efficiency_of_an_ideal_solar_cell_0.5_μm_thick_by_direct_absorption_percent": 3.5}, "ground_state": {"method": "r²SCAN+rVV10", "program": "dft", "energy_above_hull_meV_per_atom": 74, "magnetic_order": "antiferromagnetic"}, "notes_on_the_results": {"notes": ["Every transition is moved up by 1.73 eV, which makes the least direct gap 2.84 eV, as in HSE06. The band gap in HSE06 is 2.81 eV, and without phonons nothing is absorbed between the two.", "The transition across r²SCAN+rVV10's least direct gap is forbidden or nearly so: its Kane energy 2|p|²/m is under 0.01 eV. No transition at that point up to 3.0 eV higher has a mean Kane energy of 1 eV.", "Some polarisation reaches 1 per μm at 3.03 eV, and at 3.62 eV all of them do, a spread of 0.59 eV. By axis, it is first reached at 3.18 eV along a, 3.03 eV along b and 3.17 eV along c. In between, the strongest absorption falls back to 0.44 per μm, at 3.43 eV.", "Up to 10 eV, the mean ε₂, smoothed by 0.1 eV, has 6 peaks, of which the lowest in energy and the most prominent are 2.9 at 4.2 eV, 2.6 at 5.6 eV, 3.3 at 6.3 eV and 2.6 at 8.0 eV.", "Sunlight (AM1.5G) offers 3.1 mA/cm² above the band gap of 2.81 eV, of which a film 500 nm thick on a mirror, with no reflection at its front, absorbs 1.5. With only the radiative loss of a perfect absorber with that gap, a film's efficiency would be 3.5%. That is as uncertain as the absorption near the edge.", "The shift exceeds the gap that it corrects, so the strength of the absorption near the edge is uncertain. Where that absorption is strong, the index is uncertain too, even at long wavelengths. In a magnet one shift for all transitions is crude, and those within an ion's own shell, which colour many such crystals, are missing. Its magnetic order, with its orbitals, has less symmetry than the given structure, and so adds to any difference between polarisations. Domains, or warmth, would average that part out. Local fields would lower the index and the absorption most for light polarised perpendicular to its chains. With Np, spin–orbit coupling could lower the edge by anything from almost nothing to about 1.2 eV, and no value from this spectrum is corrected for that. If p, d or f levels of Np form a band edge, spin–orbit coupling mixes them, which can brighten a weak or forbidden transition, though not one that parity forbids, and can shrink the spread between polarisations. r²SCAN+rVV10 misplaces the f levels of Np, so the transitions from or to them are unreliable.", "The order of its spins splits polarisations that the given structure makes alike, so the spread of the onsets is unsure, and the birefringence may owe something to that order.", "The remaining notes are on the crystal's structure and ground state.", "The crystal's relaxation moved far from the starting structure.", "In its magnetic order, a distortion strains the crystal by up to 0.3%, which is averaged out in the structure that is given."]}, "run_times": {"this_property": ["HSE06 single point with band energies, 2 runs (22 atoms, 15 k-points, bands at 5 k-points, spin-polarised): 5.1 to 19 min each on 32 vCPUs (AMD EPYC).", "PBEsol+U single point, 2 runs (22 atoms, 5 k-points, spin-polarised): 37 to 43 s each on 4 vCPUs (Intel Xeon).", "PBEsol+U single point (22 atoms, 5 k-points, spin-polarised): 39 s on 16 vCPUs (Intel Xeon).", "PBEsol+U search for the lowest filling of the orbitals (22 atoms, 5 k-points, spin-polarised, light settings): 5.3 min on 4 vCPUs (Intel Xeon).", "r²SCAN+rVV10 single point with independent-particle optics, 2 runs (22 atoms, 80 k-points, spin-polarised): 3.0 min (1 k-point for the optics, 84 empty bands) and 38 min (169 empty bands, k·p interpolation between the k-points) on 16 vCPUs.", "Together these used 24 vCPU-hours."]}}